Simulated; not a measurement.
{"material": "amorphous Al₀.₅La₀.₅O₁.₂₉N₀.₁₄ on 4H-SiC", "family": "amorphous insulators on GaN and silicon carbide", "design": {"channel": "4H-SiC", "host": "Al", "guest": "La", "share": 0.5, "nitrogen": 0.1}, "what": "one cell of amorphous Al₀.₅La₀.₅O₁.₂₉N₀.₁₄", "formula": "Al22La22N6O57", "method": "Quenched from the melt with the learned potential PET-MAD, which also gave the vibrations, and relaxed with its cell in r²SCAN (our DFT code). The gap with vibrations is from one snapshot, so its difference from the gap at rest is noisy. A gap is at Γ. It passes over one filled level for every 20 anions, and up to as many empty ones that are spread over fewer than ten atoms. The optical permittivity is from r²SCAN in VASP.", "check_against_measurements": {"summary": "Barriers for holes were compared with 18 photoemission values from three groups, mostly of simple oxides on GaN. A change of insulator within one group's values was 0.63 eV off, against 1.03 eV for predicting no change, but among the metal oxides alone it was hardly better than predicting no change. Barriers for electrons failed the same check (1.6 eV off, no better than no change), and oxynitrides, the interface's own dipole and the other properties are unchecked.", "properties": {"barrier for holes": {"bar": "missed, with an error in a change of 0.63 eV, where 0.5 was allowed and predicting no change gives 1.03", "least_change_taken_as_resolved": "0.65 eV"}}, "failed": {"barrier for electrons": "an error in a change of 1.63 eV, against a bar of 0.50 and 1.60 for predicting no change"}}, "known_limit": "Against 12 measured cases on GaN and SiC, ten of this method's conduction edges were within about 0.8 eV, as often high as low. MgO's was about 3 eV too low, and that of an oxide of Al and Ti 1.5 eV too high. So a change in the barrier for electrons between insulators was no better than predicting none.", "caveats": ["By our own rule, a cell is partly crystallised if its cations' strongest Bragg peak is over half a perfect crystal's. Glassy ones have 0.15 to 0.4 of it, and some lie between.", "The hybrid's gaps of these glasses can miss those of real films by about 2 eV either way. Silica's is 9.9 eV against a measured 8.9 (Afanas'ev and Stesmans, 2000), and MgO's barriers on GaN are 2.3 eV for holes and 0.1 for electrons, against a measured 1.2 and 2.8 (Supardan and colleagues, 2019)."], "quench_ps": 13.8, "partly_crystallised": false, "density_g_cm3": 4.904, "optical_permittivity_zz": 3.619, "gap_ev": {"r2scan": 3.49, "hse06": 4.437, "dielectric_dependent_pbe0": 5.39, "dielectric_dependent_pbe0_with_vibrations": 5.332}, "cations": {"Al": {"anions_around": 4.045, "median_bond_angstrom": 1.781}, "La": {"anions_around": 6.773, "median_bond_angstrom": 2.515}}, "largest_force_left_ev_angstrom": 0.023, "structure_from_learned_potential": {"lattice_angstrom": [[11.648, 0.0, 0.0], [0.0, 11.648, 0.0], [0.0, 0.0, 11.648]], "sites_fractional": [["La", 0.3436, 0.4213, 0.3538], ["Al", 0.321, 0.1404, 0.5131], ["La", 0.1028, 0.8969, 0.4914], ["O", 0.181, 0.7596, 0.6346], ["Al", 0.6941, 0.5786, 0.9481], ["O", 0.9775, 0.6465, 0.7224], ["Al", 0.8883, 0.5042, 0.368], ["La", 0.4147, 0.5054, 0.9298], ["O", 0.9441, 0.1672, 0.244], ["O", 0.471, 0.8268, 0.42], ["O", 0.9575, 0.962, 0.0946], ["La", 0.6153, 0.2587, 0.9248], ["La", 0.3074, 0.2185, 0.0455], ["O", 0.5463, 0.8865, 0.1167], ["O", 0.4022, 0.5333, 0.1718], ["O", 0.2931, 0.6664, 0.9921], ["O", 0.6918, 0.8829, 0.3219], ["N", 0.4237, 0.1865, 0.6241], ["Al", 0.6529, 0.8185, 0.6695], ["La", 0.1257, 0.0259, 0.8605], ["Al", 0.0954, 0.9382, 0.1527], ["Al", 0.6861, 0.9241, 0.1748], ["O", 0.5706, 0.6484, 0.0039], ["O", 0.746, 0.8043, 0.0958], ["La", 0.7795, 0.7345, 0.4385], ["O", 0.2206, 0.2056, 0.8441], ["O", 0.2722, 0.8982, 0.8205], ["Al", 0.6019, 0.7465, 0.1098], ["La", 0.608, 0.0793, 0.6816], ["O", 0.1209, 0.7099, 0.4084], ["O", 0.1949, 0.5326, 0.75], ["La", 0.3519, 0.9742, 0.2838], ["O", 0.7964, 0.6504, 0.8699], ["N", 0.3894, 0.3817, 0.7523], ["O", 0.0303, 0.4875, 0.0306], ["O", 0.857, 0.3458, 0.6282], ["Al", 0.0544, 0.1418, 0.6187], ["O", 0.183, 0.3407, 0.2018], ["Al", 0.1577, 0.4573, 0.1083], ["La", 0.3719, 0.8304, 0.625], ["O", 0.5363, 0.0532, 0.3727], ["O", 0.7736, 0.5419, 0.0717], ["O", 0.0681, 0.0009, 0.667], ["N", 0.6507, 0.6778, 0.5958], ["La", 0.0859, 0.5884, 0.5639], ["Al", 0.5841, 0.9231, 0.4212], ["O", 0.7382, 0.2544, 0.4364], ["O", 0.0803, 0.7841, 0.1676], ["O", 0.9476, 0.6025, 0.2656], ["O", 0.6267, 0.2756, 0.7287], ["Al", 0.0854, 0.6739, 0.2705], ["La", 0.9144, 0.6975, 0.0657], ["O", 0.1931, 0.0066, 0.0548], ["O", 0.4706, 0.339, 0.0401], ["O", 0.5901, 0.6834, 0.2452], ["O", 0.3039, 0.9859, 0.4959], ["O", 0.6958, 0.3142, 0.1111], ["N", 0.5804, 0.436, 0.561], ["O", 0.183, 0.5787, 0.1999], ["La", 0.8201, 0.0496, 0.3818], ["Al", 0.5253, 0.5865, 0.5557], ["O", 0.8918, 0.5818, 0.4978], ["O", 0.2388, 0.4108, 0.9874], ["Al", 0.4628, 0.7078, 0.3252], ["La", 0.5767, 0.183, 0.2266], ["Al", 0.3537, 0.2245, 0.767], ["O", 0.5382, 0.3572, 0.3281], ["O", 0.9534, 0.1598, 0.5029], ["O", 0.6701, 0.9233, 0.5449], ["O", 0.2549, 0.4619, 0.5278], ["O", 0.7884, 0.8444, 0.7388], ["O", 0.3516, 0.7593, 0.2339], ["Al", 0.3088, 0.6497, 0.1408], ["La", 0.0984, 0.3833, 0.8427], ["Al", 0.8876, 0.0912, 0.1282], ["La", 0.8153, 0.9893, 0.899], ["O", 0.321, 0.2003, 0.3694], ["O", 0.4235, 0.0948, 0.1396], ["O", 0.176, 0.1828, 0.5435], ["La", 0.601, 0.4831, 0.1812], ["N", 0.5285, 0.8886, 0.74], ["O", 0.8695, 0.3624, 0.8607], ["O", 0.8962, 0.1632, 0.9951], ["O", 0.6272, 0.4729, 0.8682], ["O", 0.9614, 0.376, 0.3982], ["Al", 0.8703, 0.2548, 0.753], ["Al", 0.6489, 0.3808, 0.4304], ["Al", 0.8758, 0.2909, 0.4912], ["La", 0.4586, 0.9504, 0.9256], ["O", 0.7393, 0.4801, 0.3504], ["O", 0.4082, 0.6138, 0.6533], ["O", 0.1403, 0.9944, 0.2906], ["O", 0.636, 0.0475, 0.9056], ["N", 0.7428, 0.0634, 0.1793], ["O", 0.0188, 0.2221, 0.7405], ["Al", 0.8858, 0.7415, 0.7897], ["Al", 0.5066, 0.3295, 0.6521], ["O", 0.4551, 0.5909, 0.4176], ["O", 0.4344, 0.1516, 0.8762], ["Al", 0.3169, 0.4911, 0.6641], ["La", 0.7462, 0.5004, 0.6954], ["La", 0.8794, 0.3545, 0.0692], ["La", 0.1095, 0.211, 0.3422], ["O", 0.9781, 0.8128, 0.8905], ["La", 0.1645, 0.7227, 0.8329], ["O", 0.8033, 0.1213, 0.753], ["O", 0.9116, 0.8846, 0.4362]]}, "structure_after_r2scan": {"lattice_angstrom": [[11.898, -0.48, 0.098], [-0.48, 11.637, 0.124], [0.098, 0.124, 11.381]], "sites_fractional": [["La", 0.3511, 0.4166, 0.3697], ["Al", 0.3007, 0.117, 0.5252], ["La", 0.0912, 0.8685, 0.5391], ["O", 0.2163, 0.7715, 0.6547], ["Al", 0.7126, 0.5801, 0.9326], ["O", 0.9958, 0.7117, 0.675], ["Al", 0.8763, 0.5044, 0.3651], ["La", 0.4245, 0.5107, 0.9105], ["O", 0.9247, 0.1628, 0.2442], ["O", 0.4934, 0.8358, 0.3822], ["O", 0.9851, 0.9691, 0.1011], ["La", 0.6152, 0.2536, 0.9242], ["La", 0.3317, 0.2213, 0.0755], ["O", 0.5715, 0.8909, 0.0698], ["O", 0.4113, 0.5678, 0.2017], ["O", 0.3149, 0.665, 0.9812], ["O", 0.6958, 0.9653, 0.2787], ["N", 0.4014, 0.1696, 0.6381], ["Al", 0.6535, 0.8169, 0.656], ["La", 0.1061, 0.0092, 0.909], ["Al", 0.0942, 0.9487, 0.2023], ["Al", 0.704, 0.9559, 0.1213], ["O", 0.5979, 0.6513, 0.9928], ["O", 0.7647, 0.8204, 0.096], ["La", 0.7499, 0.7098, 0.4226], ["O", 0.2146, 0.1792, 0.8691], ["O", 0.2507, 0.9024, 0.8808], ["Al", 0.6227, 0.7555, 0.0972], ["La", 0.5986, 0.0943, 0.6352], ["O", 0.1219, 0.6874, 0.4308], ["O", 0.1695, 0.5174, 0.7508], ["La", 0.3628, 0.9809, 0.2871], ["O", 0.8111, 0.6241, 0.8237], ["N", 0.3621, 0.3663, 0.7567], ["O", 0.0462, 0.461, 0.0406], ["O", 0.8662, 0.3682, 0.624], ["Al", 0.0291, 0.1308, 0.6376], ["O", 0.198, 0.3529, 0.2343], ["Al", 0.168, 0.454, 0.1244], ["La", 0.3896, 0.8011, 0.5763], ["O", 0.5429, 0.0659, 0.4202], ["O", 0.7889, 0.5529, 0.0602], ["O", 0.0115, 0.9979, 0.7142], ["N", 0.636, 0.6696, 0.5946], ["La", 0.0548, 0.5528, 0.5721], ["Al", 0.6026, 0.9378, 0.4019], ["O", 0.7213, 0.2688, 0.4489], ["O", 0.0871, 0.7967, 0.1978], ["O", 0.952, 0.6013, 0.2658], ["O", 0.6047, 0.286, 0.7171], ["Al", 0.0918, 0.6704, 0.2839], ["La", 0.9229, 0.7222, 0.0827], ["O", 0.2161, 0.0326, 0.1496], ["O", 0.4802, 0.3629, 0.0362], ["O", 0.6042, 0.6955, 0.24], ["O", 0.2961, 0.9648, 0.4895], ["O", 0.6932, 0.3209, 0.1187], ["N", 0.5403, 0.4293, 0.5436], ["O", 0.1839, 0.5916, 0.1931], ["La", 0.8697, 0.0086, 0.3921], ["Al", 0.5069, 0.5792, 0.562], ["O", 0.865, 0.5738, 0.5009], ["O", 0.2586, 0.4098, 0.0115], ["Al", 0.4627, 0.7022, 0.3007], ["La", 0.6299, 0.1772, 0.2524], ["Al", 0.3416, 0.2048, 0.7864], ["O", 0.5352, 0.3471, 0.3136], ["O", 0.9433, 0.1675, 0.5102], ["O", 0.6935, 0.9072, 0.5168], ["O", 0.2344, 0.4461, 0.53], ["O", 0.7807, 0.838, 0.7407], ["O", 0.3587, 0.7777, 0.2191], ["Al", 0.3147, 0.6602, 0.1346], ["La", 0.1168, 0.3464, 0.8762], ["Al", 0.9193, 0.1016, 0.1036], ["La", 0.8032, 0.0103, 0.8529], ["O", 0.3034, 0.1932, 0.3856], ["O", 0.4674, 0.1142, 0.1655], ["O", 0.1552, 0.1302, 0.5591], ["La", 0.6002, 0.4839, 0.1636], ["N", 0.5248, 0.8846, 0.7043], ["O", 0.8266, 0.3308, 0.8715], ["O", 0.9989, 0.1922, 0.0], ["O", 0.6274, 0.472, 0.8663], ["O", 0.9471, 0.3812, 0.3923], ["Al", 0.8691, 0.2692, 0.7426], ["Al", 0.6319, 0.384, 0.4245], ["Al", 0.864, 0.2906, 0.4922], ["La", 0.4584, 0.9432, 0.8971], ["O", 0.7271, 0.4883, 0.3432], ["O", 0.398, 0.5922, 0.6711], ["O", 0.0702, 0.9987, 0.3453], ["O", 0.6242, 0.0589, 0.8474], ["N", 0.7717, 0.0843, 0.0564], ["O", 0.0127, 0.2427, 0.7343], ["Al", 0.8928, 0.7492, 0.7746], ["Al", 0.4765, 0.3213, 0.6521], ["O", 0.4372, 0.6176, 0.4318], ["O", 0.425, 0.1507, 0.9019], ["Al", 0.2905, 0.4751, 0.6698], ["La", 0.7212, 0.4874, 0.6817], ["La", 0.8775, 0.3537, 0.0683], ["La", 0.1048, 0.2087, 0.3569], ["O", 0.981, 0.797, 0.8961], ["La", 0.1716, 0.7168, 0.8376], ["O", 0.7976, 0.1398, 0.7032], ["O", 0.9073, 0.8334, 0.4357]]}, "run_times": ["r²SCAN and HSE06 on the channel's crystal in our DFT code (8 atoms): 8 s on 16 vCPUs (Intel Xeon).", "melt, quench and vibrations of the glass with PET-MAD, 6 runs (107 atoms): 2,384 to 3,358 s each on 4 vCPUs (AMD EPYC).", "r²SCAN relaxation of the glass in our DFT code, 6 runs (107 atoms): 308 to 1,019 s each on 16 vCPUs (AMD EPYC, Intel Xeon).", "levels of the glass in our DFT code, once with HSE06 and twice with dielectric-dependent PBE0, 6 runs (107 atoms): 234 to 487 s each on 16 vCPUs (AMD EPYC, Intel Xeon).", "melt and quench of the insulator on the channel with PET-MAD, 10 runs (277 atoms): 1,356 to 2,266 s each on 16 vCPUs (AMD EPYC).", "r²SCAN relaxation of the stack in our DFT code, 10 runs (373 atoms): 287 to 717 s each on 16 vCPUs (AMD EPYC, Intel Xeon)."]}